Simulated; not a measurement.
{"formula": "HgMoO4", "space_group": "C2/c", "property": "Seebeck coefficient against doping and temperature", "of": {"carriers": "holes"}, "method": {"name": "Boltzmann equation at a constant relaxation time, on r²SCAN's bands with spin–orbit coupling", "program": "The DFT code and BoltzTraP2 26.3.1", "known_error": "In our only tests with gaps over 1 eV in r²SCAN, on three oxides and TiCoSb, whose gaps reach 2.2 eV, it fell short of all 14 measured coefficients, typically by a third."}, "notes": ["BoltzTraP2 interpolated the bands from 614 k-points that symmetry leaves distinct, and misses further points near the edges by about 2 meV.", "Each mass is that of one parabolic band with as many holes and the same conductivity or Seebeck coefficient.", "The values without an axis are for grains of all orientations side by side. In so low a symmetry the axes are the conductivity's principal ones, which are found anew at each doping and temperature.", "While one sign of carrier conducts, the coefficient depends on how the relaxation time changes with energy, and not on its length. The second set of values has scattering in proportion to the density of states, which in doped crystals missed measurements by more, nearly always falling short, and sometimes had the wrong sign.", "Doping only moves the Fermi level in the static crystal's bands, which is crude at 10²¹ per cm³. Phonon drag and polarons are left out, and whether the crystal can be so doped or so heated isn't calculated.", "The remaining notes are on the crystal's structure and ground state.", "The gap in r²SCAN is typically 20 to 30% too narrow, by our tests."], "caution": "Some of these results are doubtful; see the notes after them.", "structure": {"cell": {"a": 11.279, "b": 6.135, "c": 5.139, "beta": 111.58}, "sites": [["Hg", "4c", 0.25, 0.25, 0], ["Mo", "4e", 0, 0.1911, 0.25], ["O", "8f", 0.0984, 0.0898, 0.0345], ["O", "8f", 0.113, 0.3633, 0.4706]], "relaxed_in": "r²SCAN", "starting_structure": "a measured one from the Crystallography Open Database"}, "values": {"net_doping_per_cm3": [1e+18, 1e+19, 1e+20, 1e+21], "seebeck_coefficient_microvolt_per_K": {"300 K": [634, 436, 245, 94], "600 K": [730, 532, 336, 153], "900 K": [777, 578, 381, 188]}, "seebeck_coefficient_with_scattering_by_density_of_states_microvolt_per_K": {"300 K": [571, 374, 188, 44], "600 K": [665, 467, 272, 98], "900 K": [718, 519, 322, 135]}, "seebeck_coefficient_by_axis_microvolt_per_K": {"best conducting": {"300 K": [633, 435, 245, 92], "600 K": [727, 529, 333, 149], "900 K": [772, 574, 376, 184]}, "second": {"300 K": [625, 427, 234, 108], "600 K": [747, 549, 352, 167], "900 K": [790, 592, 394, 199]}, "third": {"300 K": [648, 450, 258, 84], "600 K": [720, 522, 326, 149], "900 K": [774, 576, 379, 191]}}, "conductivity_over_relaxation_time_1e18_per_ohm_m_s": {"300 K": [0.016, 0.16, 1.6, 15], "600 K": [0.015, 0.15, 1.4, 13], "900 K": [0.012, 0.12, 1.2, 11]}, "conductivity_over_relaxation_time_by_axis_1e18_per_ohm_m_s": {"best conducting": {"300 K": [0.031, 0.3, 3.0, 28], "600 K": [0.027, 0.27, 2.7, 25], "900 K": [0.023, 0.23, 2.3, 21]}, "second": {"300 K": [0.0093, 0.093, 0.91, 9.4], "600 K": [0.009, 0.09, 0.9, 9.0], "900 K": [0.0083, 0.083, 0.82, 7.9]}, "third": {"300 K": [0.0087, 0.087, 0.88, 7.4], "600 K": [0.0076, 0.076, 0.75, 6.6], "900 K": [0.0063, 0.063, 0.63, 5.7]}}, "fermi_level_below_the_valence_band_top_eV": {"300 K": [-0.12, -0.06, 0.0, 0.11], "600 K": [-0.31, -0.19, -0.07, 0.08], "900 K": [-0.52, -0.34, -0.16, 0.04]}, "conductivity_mass_in_electron_masses": {"300 K": [1.7, 1.7, 1.8, 1.9], "600 K": [1.9, 1.9, 1.9, 2.1], "900 K": [2.3, 2.3, 2.3, 2.5]}, "seebeck_mass_in_electron_masses": {"300 K": [3.0, 3.0, 3.0, 3.4], "600 K": [3.1, 3.1, 3.1, 3.1], "900 K": [3.0, 3.0, 3.0, 2.9]}, "highest_power_factor_over_relaxation_time_1e10_W_per_m_K2_s": {"300 K": 13, "600 K": 31, "900 K": 41}, "doping_at_that_power_factor_per_cm3": {"300 K": 7e+20, "600 K": 9e+20, "900 K": 1e+21}, "seebeck_coefficient_at_that_power_factor_microvolt_per_K": {"300 K": 113, "600 K": 158, "900 K": 188}, "gap_of_these_bands_eV": 2.53}, "ground_state": {"method": "r²SCAN", "program": "dft", "energy_above_hull_meV_per_atom": 0, "magnetic_order": "none"}, "notes_on_the_results": {"notes": ["The bands have a gap of 2.53 eV, against a gap of 2.58 eV without spin–orbit coupling.", "Within 0.3 eV of their top, the valence bands have maxima at a point near k = (1.06, 0, −0.46) (2 valleys). Here k is in the reciprocal axes of the conventional cell. Valleys with a barrier of under 15 meV between them count as one.", "The highest power factor is sought among the dopings of 10¹⁷ to 10²¹ per cm³ that give the coefficient the carriers' own sign, and leave the Fermi level within 0.5 eV of the gap. At 900 K it is still rising at one of those limits."]}, "run_times": {"this_property": ["r²SCAN+SOC single point with band energies (12 atoms, 60 k-points, bands at 72 k-points): 15 s on 16 vCPUs (AMD EPYC).", "r²SCAN+SOC single point with band energies, 2 runs (12 atoms, 60 k-points): 4 s (bands at 263 k-points) and 4 s (bands at 300 k-points) on one H100 GPU.", "r²SCAN+SOC single point with band energies (12 atoms, 60 k-points, bands at 19 k-points): 27 s on 4 vCPUs (Intel Xeon 6975P-C).", "BoltzTraP2, band interpolation and Boltzmann transport (12 atoms, 10 bands, 614 irreducible k-points): 31 s on 4 vCPUs (AMD EPYC).", "BoltzTraP2, band interpolation and search for valleys (12 atoms, 10 bands, 614 irreducible k-points): 28 s on 4 vCPUs (Intel Xeon).", "Together these used 9.7 vCPU-minutes and 8 s of an H100."]}}